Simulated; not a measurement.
{"material": "amorphous Si₇₂Ca₁₇Y₁₁ oxynitride with 20% N", "nominal_atomic_percent": {"Ca": 6.5, "N": 12.35, "O": 49.39, "Si": 27.55, "Y": 4.21}, "how_its_cells_were_made": "The learned potential PET-MAD-S 1.6 cooled 6 melts of about 99 atoms (starting temperature 3800 to 4300 K) at 83 to 95 K/ps, with its pressure corrected to DFT's, to 45% of their starting temperature, and then to 300 K in a few ps. VASP, in r²SCAN+rVV10 without spin, then relaxed each glass's atoms and volume at 0 K. Springs kept the hot anions from pairing. So fast a quench leaves more disorder than a real glass has, and the composition may really crystallise or unmix.", "cell": "Number 2 of 6. One cell's values scatter about the glass's.", "atoms_in_the_cell": {"Ca": 7, "N": 12, "O": 49, "Si": 27, "Y": 4}, "structure": {"method": "A learned potential's quench, last relaxed in r²SCAN+rVV10 by our DFT code.", "cubic_cell_side_angstrom": 10.962, "positions_angstrom": {"Ca": [[10.62, 0.37, 5.76], [3.04, 8.44, 9.0], [0.78, 3.13, 10.22], [9.46, 6.78, 5.32], [6.2, 5.45, 6.69], [3.71, 3.02, 7.37], [10.81, 3.68, 5.35]], "N": [[9.45, 4.88, 3.89], [6.49, 10.9, 10.53], [0.13, 0.08, 1.84], [8.39, 5.26, 1.64], [3.05, 9.03, 4.91], [8.29, 1.28, 8.81], [6.12, 0.24, 7.49], [3.66, 0.66, 6.12], [3.76, 0.23, 0.34], [1.46, 7.27, 7.78], [5.26, 9.19, 1.69], [1.56, 0.16, 4.12]], "O": [[8.27, 1.28, 6.14], [8.36, 10.24, 1.53], [4.9, 8.61, 10.29], [6.75, 7.18, 0.96], [0.61, 4.97, 9.05], [1.68, 9.3, 10.7], [7.19, 6.45, 3.98], [3.18, 2.47, 9.48], [10.14, 10.42, 10.36], [4.09, 6.65, 1.01], [4.78, 4.1, 5.4], [7.7, 9.42, 8.7], [10.24, 8.58, 1.11], [6.69, 2.9, 10.1], [3.68, 10.86, 8.74], [4.81, 2.33, 3.49], [1.62, 4.15, 3.84], [0.79, 9.87, 8.26], [6.42, 0.39, 4.64], [4.07, 10.93, 3.43], [1.04, 8.6, 3.1], [9.38, 8.18, 3.54], [1.42, 0.8, 9.93], [6.33, 0.79, 2.11], [9.42, 3.46, 9.96], [1.68, 2.08, 2.21], [10.38, 2.21, 7.13], [5.77, 8.78, 4.81], [8.02, 9.68, 6.14], [9.08, 6.68, 10.35], [8.15, 3.73, 7.38], [10.5, 1.84, 4.04], [1.29, 6.83, 4.86], [0.02, 3.93, 1.63], [7.68, 7.1, 7.1], [10.54, 5.51, 6.82], [2.09, 4.65, 6.82], [4.45, 4.89, 2.94], [2.51, 4.45, 1.28], [4.93, 4.31, 0.29], [4.41, 6.79, 5.93], [0.44, 9.05, 5.81], [10.96, 6.38, 2.17], [4.45, 9.1, 7.14], [8.39, 1.65, 0.6], [6.85, 3.9, 3.64], [6.97, 5.43, 10.04], [9.79, 8.27, 7.56], [5.14, 4.44, 8.48]], "Si": [[7.38, 0.45, 0.95], [3.04, 10.82, 4.78], [4.01, 5.06, 1.35], [5.06, 10.14, 0.24], [3.11, 0.94, 9.92], [7.88, 6.15, 0.27], [1.02, 5.63, 7.63], [4.48, 8.36, 5.64], [10.6, 7.92, 2.51], [8.19, 8.59, 7.42], [1.5, 3.67, 2.33], [0.43, 8.5, 7.4], [5.84, 4.24, 9.9], [0.71, 10.28, 9.86], [0.59, 1.09, 3.09], [8.24, 2.4, 10.12], [5.24, 7.8, 0.75], [4.45, 10.76, 7.3], [5.27, 3.8, 3.9], [10.0, 5.08, 2.29], [7.87, 5.13, 3.32], [5.42, 0.85, 3.43], [9.96, 10.17, 1.02], [7.14, 10.95, 8.92], [8.78, 2.23, 7.41], [7.12, 0.13, 6.07], [1.5, 8.41, 4.69]], "Y": [[2.35, 10.19, 1.83], [7.09, 8.5, 3.18], [9.29, 5.29, 8.7], [2.93, 5.49, 4.99]]}}, "density": {"method": "The volume that VASP's r²SCAN+rVV10 gave after the learned potential's quench.", "known_error": "It was 4% from the measured density (root mean square) in 45 oxide glasses and dense films.", "g_per_cm3": 2.96}, "thermal_conductivity": {"method": "Calculated by the harmonic theory of Allen and Feldman, in r²SCAN+rVV10 without spin, by our plane-wave PAW DFT code. That relaxed the cell's atoms again at its volume, to 0.003 eV/Å, and found its force constants by perturbation theory, at 500 eV and Γ. They were interpolated to 4×4×4 wavevectors, with the long-ranged forces of the Born charges. A mode's diffusivity sums its couplings to the others by the heat flux, and we gave that sum's delta function a Gaussian's standard deviation of 1.4 meV, which is four spacings of the lower half of the modes. The modes have Bose–Einstein statistics, and the structure is frozen at every temperature. Anharmonicity, the long free paths of sound waves, any electrons' heat and a film's interfaces are left out.", "known_error": "It usually reads low, and it failed its check on films. For about 55 bulk oxide glasses at room temperature, it gave a median 0.8 of the measured value, and 0.65 to 1.1 for eight in ten. About a quarter of those were measured as diffusivities, which we multiplied by our own heat capacities. For 19 oxide and nitride films the median was 0.8 too, but that range was 0.5 to 1.6, and it predicted the changes between one laboratory's films no better than assuming none. In–Zn and In–Ga–Zn oxides read 0.45 to 0.75, and no oxide of Hf or Zr could be checked. Other temperatures are nearly unchecked, and the cold values can be much lower still, as Si₃N₄'s was at 100 K.", "at_300_k_w_per_m_k": 0.859, "along_x_y_and_z_at_300_k_w_per_m_k": [0.929, 0.806, 0.841], "by_temperature_w_per_m_k": {"100 K": 0.429, "150 K": 0.599, "200 K": 0.715, "250 K": 0.797, "300 K": 0.859, "400 K": 0.942, "500 K": 0.993, "600 K": 1.03}}, "dielectric_response": {"method": "Perturbation theory in r²SCAN+rVV10 by our DFT code, on a shifted 2×2×2 mesh, with the ions' part from the harmonic modes at Γ. One soft mode can dominate that part in a cell.", "known_error": "These weren't themselves checked against measurements. In 356 oxide cells both constants were a median 2% above those of a method in VASP, whose static constant erred by about 25% against measured oxides. That one was 1.6 to 1.8 times too high for five of nine films with much La or Zr, and only 0.4 to 0.6 of the four highest measured constants, those of Nb₂O₅, SrTa₂O₆, LaLuO₃ and a bismuth borate.", "electronic_dielectric_constant": 2.86, "static_dielectric_constant": 7.66, "mean_born_charges_e": {"Ca": 2.41, "N": -2.17, "O": -1.84, "Si": 3.15, "Y": 3.58}}, "run_times": ["r²SCAN+rVV10 relaxation, perturbation theory with a field and Allen–Feldman sums in our DFT code (99 atoms): 466 s on 16 vCPUs (AMD EPYC)."]}